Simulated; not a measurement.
{"material": "amorphous Ta₈₃Ba₁₇ oxide", "family": "optical oxide films and glasses", "design": {"base": "Ta", "second": "Ba", "second_percent": 17, "third": null, "third_percent": 0, "fourth": null, "fourth_percent": 0}, "nominal_atomic_percent": {"Ba": 5.24, "O": 69.18, "Ta": 25.58}, "method": "One cell of this glass, which learned potentials quenched from the melt and DFT then relaxed. One cell's values scatter about the glass's. Springs kept the hot anions from pairing. So fast a quench leaves more disorder than a real glass has, and the composition may really crystallise or unmix. VASP then calculated the cells in r²SCAN+rVV10 at one k-point, without spin. A cell counts as relaxed if no force is over 0.15 eV/Å. A learned potential proposes how the ions follow a strain or a field, and directions in which it slides are pinned. That can leave one cell's modulus a fifth too high. The moduli are Voigt's averages, an upper bound. Neighbours are counted within 1.32 times the cation's usual distance to its three nearest anions, and their means are over the cations. The mean bond length averages each kind of bond's median. The formation energy is from the elements' crystals and molecules, whose runs had their own cutoff and k-meshes, with no correction. The electrons' responses are plain r²SCAN's. The spectrum is of independent electrons on a finer mesh, with the empty bands raised by HSE06's shift. Tauc's line is fitted where α is 30,000 to 200,000 per cm, and no gap is given where it ends well below the cells' lowest transitions. The index is at 633 nm, from ε∞ in a finite field, with that spectrum's dispersion.", "check_against_measurements": {"summary": "Against measurements on dense films and bulk glasses of oxides and oxynitrides, this method's mean error, and its root-mean-square error in a change, were: density 1% low and 5% (45 cases); Young's modulus 18% low and 21% (29 cases); index 1% high and 3% (34 cases); dielectric constant κ 3% low and 37% (76 cases); Tauc gap 13% low and 23% (31 cases, and 1 with no value). Over amorphous materials of all sorts, they were 1% high and 2% for 50 bond lengths, and 1% high and 13% for 53 coordination numbers. No formation energy or thermal conductivity was compared.", "properties": {"density": {"bar": "met", "least_change_taken_as_resolved": "12%"}, "Young's modulus": {"bar": "missed, with an error in a change of 21% (23% among films), against a bar of 11% and 64% for predicting no change", "least_change_taken_as_resolved": "26%"}, "refractive index": {"bar": "missed, with an error in a change of 4.1% among films, against a bar of 3.5% and 19% for predicting no change", "least_change_taken_as_resolved": "7%"}, "dielectric constant κ": {"bar": "missed, with an error in a change of 37% (45% among films), against a bar of 15% and 90% for predicting no change", "least_change_taken_as_resolved": "57%"}, "Tauc gap": {"bar": "missed, with an error in a change of 23%, against a bar of 9% and 39% for predicting no change", "least_change_taken_as_resolved": "26%"}, "mean bond length": {"bar": "missed, with an error in a change of 2.7% among films, against a bar of 2% and 22% for predicting no change", "least_change_taken_as_resolved": "4%"}, "mean coordination number": {"bar": "missed, with an error in a change of 13% (15% among films), against a bar of 10% and 69% for predicting no change", "least_change_taken_as_resolved": "17%"}}}, "atoms_in_the_cell": {"Ba": 6, "O": 71, "Ta": 26}, "density_g_per_cm3": 7.319, "mean_coordination": 6.312, "mean_bond_length_angstrom": 2.187, "formation_energy_ev_per_atom": -3.121, "static_dielectric_constant": 20.579, "refractive_index": 2.032, "tauc_gap_ev": 4.873, "electronic_dielectric_constant": 3.977, "hse06_gap_between_levels_at_gamma_ev": 5.037, "failures": ["It gave no elastic constants. They came out unstable, which this method's noise can cause."], "structure_from_the_learned_potential": {"cubic_cell_side_angstrom": 11.658, "positions_angstrom": {"Ba": [[1.288, 2.551, 1.11], [6.536, 0.23, 10.279], [1.326, 8.815, 5.442], [3.171, 0.896, 4.519], [6.214, 6.554, 5.067], [11.396, 5.426, 8.079]], "O": [[7.12, 8.184, 2.548], [10.666, 2.162, 3.128], [2.754, 6.619, 9.556], [4.937, 5.842, 1.352], [4.44, 4.891, 10.437], [7.809, 6.077, 11.422], [4.492, 7.866, 3.013], [8.003, 6.958, 7.097], [8.888, 0.704, 5.599], [1.743, 8.84, 11.066], [11.446, 2.553, 6.094], [5.532, 8.061, 7.138], [3.634, 10.154, 5.979], [8.679, 7.805, 9.745], [10.529, 1.211, 0.368], [10.858, 7.717, 3.088], [9.147, 11.246, 9.917], [5.769, 7.856, 0.091], [3.589, 3.299, 5.947], [7.822, 4.386, 9.304], [1.026, 4.879, 5.461], [1.442, 4.896, 10.738], [11.128, 11.45, 6.802], [8.65, 7.53, 4.582], [4.851, 1.37, 2.411], [6.575, 11.546, 4.231], [6.131, 10.549, 1.695], [1.916, 1.28, 7.571], [11.362, 7.266, 9.957], [11.654, 4.817, 2.85], [8.556, 9.334, 7.525], [9.638, 11.372, 2.98], [2.099, 4.382, 7.958], [7.039, 1.74, 7.622], [5.821, 6.826, 9.384], [1.98, 11.094, 9.645], [6.785, 4.085, 6.726], [9.802, 2.07, 8.276], [9.333, 8.111, 0.845], [6.273, 9.632, 9.062], [9.632, 4.112, 4.46], [3.817, 5.544, 4.48], [2.753, 4.431, 2.181], [3.612, 8.858, 8.542], [3.948, 0.294, 10.89], [1.43, 2.613, 3.806], [1.65, 11.587, 0.935], [10.114, 9.596, 5.143], [2.807, 6.896, 6.76], [10.989, 7.537, 6.724], [5.466, 1.703, 5.701], [2.157, 6.784, 1.126], [4.377, 2.664, 8.645], [1.874, 6.988, 3.564], [3.809, 9.638, 0.977], [7.789, 0.77, 1.031], [6.441, 10.662, 6.691], [2.451, 2.471, 10.281], [9.473, 4.437, 7.003], [0.563, 11.33, 4.409], [8.772, 5.76, 2.328], [7.879, 2.012, 3.172], [6.768, 4.501, 3.75], [4.521, 5.206, 7.369], [9.955, 5.033, 10.802], [8.994, 3.344, 1.284], [0.086, 1.186, 9.477], [8.445, 2.268, 10.504], [11.454, 6.69, 0.592], [4.439, 0.02, 8.26], [6.495, 4.073, 0.113]], "Ta": [[8.346, 3.945, 3.166], [9.724, 6.935, 11.068], [5.183, 3.11, 7.008], [9.957, 1.126, 10.151], [7.043, 0.564, 5.982], [3.009, 0.898, 9.193], [6.45, 0.591, 2.495], [8.864, 7.541, 2.645], [5.82, 5.907, 11.344], [11.652, 1.346, 7.537], [5.392, 8.785, 1.662], [8.286, 4.05, 11.246], [11.617, 3.481, 4.393], [8.288, 3.409, 7.818], [0.461, 6.537, 2.406], [9.33, 8.128, 6.284], [2.641, 10.612, 11.495], [2.809, 5.069, 6.051], [7.297, 8.184, 8.516], [4.727, 9.969, 7.421], [3.454, 6.012, 2.596], [4.162, 7.036, 8.254], [2.84, 4.231, 9.684], [1.376, 7.048, 10.969], [9.44, 1.288, 1.937], [10.44, 11.351, 4.772]]}}, "structure_relaxed_by_dft": {"cubic_cell_side_angstrom": 11.478, "positions_angstrom": {"Ba": [[2.62, 2.312, 1.113], [6.681, 0.283, 10.431], [1.419, 8.605, 5.021], [3.37, 0.811, 4.839], [5.617, 7.548, 4.797], [11.117, 5.119, 7.628]], "O": [[6.502, 7.972, 2.213], [10.4, 1.7, 3.734], [2.244, 6.564, 9.081], [4.662, 5.687, 1.643], [3.853, 4.152, 11.132], [7.322, 5.645, 10.992], [3.785, 8.237, 2.5], [7.736, 7.212, 6.574], [8.727, 0.255, 5.538], [1.284, 9.065, 10.298], [11.357, 2.726, 6.24], [5.491, 7.919, 7.426], [3.844, 9.679, 5.997], [8.146, 7.5, 9.411], [10.685, 1.138, 0.768], [10.121, 6.887, 2.925], [9.318, 11.073, 10.129], [5.346, 7.358, 11.332], [3.855, 3.459, 5.426], [6.883, 3.188, 9.923], [1.058, 4.815, 5.156], [1.114, 4.934, 10.452], [11.16, 11.439, 6.548], [8.187, 8.086, 4.139], [4.7, 1.392, 2.547], [6.102, 11.24, 4.436], [5.804, 10.421, 1.606], [2.193, 1.435, 7.166], [10.841, 6.963, 9.507], [11.007, 4.254, 2.778], [9.037, 9.228, 7.331], [9.507, 11.002, 2.929], [2.376, 4.532, 7.612], [7.701, 1.275, 7.934], [4.582, 5.642, 9.402], [3.033, 10.939, 8.529], [7.377, 3.941, 7.281], [10.26, 2.192, 8.611], [8.782, 7.73, 0.595], [6.232, 9.665, 9.076], [9.319, 3.956, 4.739], [3.419, 5.966, 4.117], [1.81, 4.913, 1.809], [3.627, 8.631, 8.779], [4.07, 0.86, 10.284], [1.546, 2.468, 3.72], [1.777, 0.092, 0.146], [10.404, 9.412, 4.878], [2.773, 6.919, 6.52], [10.708, 7.007, 6.047], [6.088, 1.959, 5.793], [2.437, 7.05, 0.409], [4.73, 2.943, 8.013], [1.219, 7.114, 2.902], [3.918, 9.704, 11.4], [7.692, 0.68, 1.299], [6.585, 10.013, 6.661], [2.299, 2.648, 9.485], [9.1, 4.686, 9.428], [0.873, 11.134, 4.211], [7.771, 5.507, 2.647], [7.536, 1.884, 3.494], [6.449, 4.378, 4.705], [4.79, 5.487, 6.675], [9.59, 5.08, 0.455], [8.756, 3.148, 1.81], [0.482, 0.466, 9.272], [8.939, 2.282, 10.683], [11.209, 6.895, 0.402], [5.062, 0.375, 7.535], [6.335, 3.862, 0.847]], "Ta": [[7.906, 3.808, 3.64], [9.334, 6.538, 10.631], [5.65, 3.713, 6.394], [10.402, 0.959, 10.321], [7.056, 0.366, 6.276], [3.651, 1.465, 8.557], [6.253, 0.482, 2.731], [8.288, 7.271, 2.39], [5.393, 5.395, 11.361], [0.311, 1.345, 7.515], [5.02, 8.703, 1.176], [8.079, 3.867, 0.078], [0.059, 3.277, 4.331], [8.257, 3.034, 8.681], [11.468, 5.936, 2.044], [9.294, 8.1, 5.771], [2.565, 10.513, 10.421], [2.847, 5.022, 5.772], [7.403, 8.51, 8.042], [4.64, 9.91, 7.645], [2.973, 6.311, 2.269], [3.949, 6.901, 8.051], [2.69, 4.494, 9.608], [1.145, 7.2, 10.525], [9.333, 1.214, 2.091], [10.561, 11.273, 4.589]]}}, "run_times": ["melt and quench on the learned potential PET-MAD-S 1.6 (with VASP's single points, to correct its pressure), 6 runs (101 to 103 atoms): 9,296 to 19,247 s each on 4 vCPUs (AMD EPYC).", "r²SCAN+rVV10 relaxation in VASP, 6 runs (101 to 103 atoms): 757 to 4,687 s each on 16 vCPUs (AMD EPYC, Intel Xeon).", "r²SCAN response to a field in VASP, 4 runs (101 to 103 atoms): 2,161 to 4,337 s each on 16 vCPUs (AMD EPYC).", "r²SCAN+rVV10 force constants in VASP, 4 runs (101 to 103 atoms): 706 to 1,718 s each on 16 vCPUs (AMD EPYC, Intel Xeon).", "r²SCAN+rVV10 elastic constants in VASP, 5 runs (101 to 103 atoms): 1,154 to 2,256 s each on 16 vCPUs (AMD EPYC, Intel Xeon).", "HSE06 levels in VASP, 4 runs (101 to 103 atoms): 360 to 554 s each on 16 vCPUs (AMD EPYC, Intel Xeon).", "r²SCAN optical spectrum in VASP, 4 runs (101 to 103 atoms): 824 to 1,915 s each on 16 vCPUs (AMD EPYC, Intel Xeon).", "r²SCAN response to a field in VASP (again, by damped steps, as the Born charges had missed their sum rule) (101 atoms): 3,526 s on 16 vCPUs (AMD EPYC).", "r²SCAN+rVV10 elastic constants in VASP, with no result: 1,569 s on 16 vCPUs (Intel Xeon)."]}